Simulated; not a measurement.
{"formula": "Nb2FeB2", "space_group": "P4/mbm", "property": "magnetic ground state among collinear orders", "method": {"name": "r²SCAN", "program": "dft", "known_error": "On metals of V to Ni other than oxides and halides in our tests, it told rightly whether a magnet has a net moment or is an antiferromagnet in 82 of 96, made strong magnets' net moments 14% too large on average, and gave moments to 13 of 22 that have no magnetic order."}, "notes": ["The moments are spins alone, and a site's is that within a sphere whose radius is about 0.4 of its atom's shortest bond.", "r²SCAN puts the magnetic metals Cr, Fe and Co too low in energy beside many of their compounds, so one that has been made can seem unstable, most of all where that element is among its competing phases.", "r²SCAN can give a metal moments that are too large, or that the real one lacks, and can choose the wrong order."], "caution": "Some of these results are doubtful; see the notes after them.", "structure": {"cell": {"a": 5.914, "c": 3.268}, "sites": [["Nb", "4g", 0.1812, 0.6812, 0], ["Fe", "2b", 0, 0, 0.5], ["B", "4h", 0.3925, 0.8925, 0.5]], "relaxed_in": "r²SCAN", "starting_structure": "a calculated one from the Materials Project"}, "values": {"magnetic_order": "antiferromagnetic", "kind_of_order_is_decided_in_this_method": true, "net_moment_μB_per_formula_unit": 0.0, "site_moments_μB": {"Fe": [2.34, -2.34]}, "list_of_orders": [{"order": "the ground state's order (spins opposed in none of the Fe–Fe pairs at 3.25 Å, all at 4.20 Å and none at 5.93 Å)", "energy_meV_per_magnetic_atom": -46}, {"order": "spins opposed in none of the Fe–Fe pairs at 3.25 Å, half at 4.20 Å and all at 5.93 Å", "energy_meV_per_magnetic_atom": -27}, {"order": "spins opposed in half of the Fe–Fe pairs at 3.25 Å, none at 4.20 Å and none at 5.93 Å", "energy_meV_per_magnetic_atom": -24}, {"order": "spins opposed in none of the Fe–Fe pairs at 3.25 Å, half at 4.20 Å and half at 5.93 Å", "energy_meV_per_magnetic_atom": -22}, {"order": "parallel spins", "energy_meV_per_magnetic_atom": 0}, {"order": "spins opposed in all of the Fe–Fe pairs at 3.25 Å, none at 4.20 Å and none at 5.93 Å", "energy_meV_per_magnetic_atom": 2.4}]}, "ground_state": {"method": "r²SCAN", "program": "dft", "energy_above_hull_meV_per_atom": 19}, "notes_on_the_results": {"notes": ["By their coarse meshes of k-points, the list's energies can be several meV off.", "Spins are parallel out to 3.27 Å, and opposed in all of the Fe–Fe pairs at 4.18 Å and in all at 5.31 Å. The spins form alternating (100) layers, 3.0 Å apart.", "This is the lowest state found from 16 collinear starts. The list's distances and energies, per Fe, are from rougher runs with fewer k-points, on the structure relaxed from parallel spins. With the two compared states relaxed and with the full k-points, this state lies 50 meV per Fe below parallel spins. The list leaves out further states, from −15.0 up."]}}